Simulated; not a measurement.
{"formula": "Sr3Al2As4", "space_group": "Pnnm", "property": "effective masses", "method": {"name": "r²SCAN+rVV10 without spin–orbit coupling or phonons, as the bare bands' conductivity masses, averaged over each edge's carriers at 300 K", "program": "The DFT code and BoltzTraP2 26.3.1", "known_error": "In our tests against HSE06 with spin–orbit coupling, r²SCAN's mean masses were 8% off for the electrons of 12 semiconductors and 13% off for the holes of nine, which were mostly too light."}, "notes": ["A carrier's mass is the harmonic mean over directions.", "The distance to the next band is the least at one k-point, among the states within 0.1 eV of the edge."], "caution": "The crystal's structure or ground state is in some doubt; see the notes after the results.", "values": {"electron_mass_mₑ": 0.34, "electron_masses_by_direction_mₑ": {"along c": 0.13, "along a": 1.6, "along b": 1.7}, "electron_density_of_states_mass_mₑ": 0.71, "effective_density_of_conduction_states_at_300_K_per_cm3": 1.5e+19, "conduction_bottom_at": "Γ", "distance_to_the_next_conduction_band_eV": 0.0, "hole_mass_mₑ": 0.47, "hole_masses_by_direction_mₑ": {"along c": 0.2, "along b": 0.85, "along a": 6.9}, "hole_density_of_states_mass_mₑ": 1.3, "effective_density_of_valence_states_at_300_K_per_cm3": 3.9e+19, "valence_top_at": "Γ", "distance_to_the_next_valence_band_eV": 0.0}, "structure": {"cell": {"a": 7.084, "b": 16.2, "c": 4.217}, "sites": [["Sr", "2a", 0, 0, 0], ["Sr", "4g", 0.2983, 0.2027, 0], ["Al", "4g", 0.1204, 0.4203, 0], ["As", "4g", 0.2253, 0.5659, 0], ["As", "4g", 0.2644, 0.8426, 0]], "relaxed_in": "r²SCAN+rVV10", "starting_structure": "a calculated one from the Alexandria database"}, "ground_state": {"method": "r²SCAN+rVV10", "program": "dft", "energy_above_hull_meV_per_atom": 23, "magnetic_order": "none"}, "notes_on_the_results": {"notes": ["The remaining notes are on the crystal's structure and ground state.", "The crystal lies 23 meV per atom above another structure of this formula, one from the Materials Project in space group C2/c.", "At its size, the gap in r²SCAN+rVV10 is typically 20 to 40% too narrow, by our tests, and can be under half the real one."]}, "run_times": {"this_property": ["r²SCAN+rVV10 single point with band energies, 6 runs (18 atoms, 48 k-points): from 12 s (bands at 32 k-points) to 42 s (bands at 320 k-points) on 16 vCPUs (AMD EPYC), summing to 2.5 min.", "r²SCAN+rVV10 single point with band energies (18 atoms, 48 k-points, bands at 1 k-point): 22 s on 4 vCPUs (AMD EPYC).", "BoltzTraP2, band interpolation and Boltzmann transport (18 atoms, 6 bands, 529 irreducible k-points): 15 s on 4 vCPUs (AMD EPYC).", "Together these used 42 vCPU-minutes."]}}